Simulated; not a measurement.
{"title": "Selective deposition: HfI₄ [hafnium tetraiodide] on a layer of the inhibitor SiMe₂(NMe₂)₂ [bis(dimethylamino)dimethylsilane] on bare Ru(0001)", "layer": {"each_molecule_binds_by": "SiMe₂(NMe₂)₂ → SiC₆H₁₇N₂* + ½ H₂", "molecules_in_the_full_cell": 3, "molecules_per_nm2": 1.9, "note": "The layer is taken as given here, whether or not it would form and last at a process's temperature."}, "notation": "A star marks what is bound to the surface, and an inhibitor's group is written as its formula in square brackets.", "series": [{"series": "Selective deposition: HfI₄ [hafnium tetraiodide] on a layer of SiMe₂(NMe₂)₂ [bis(dimethylamino)dimethylsilane] on each surface", "what_changes": "the surface"}, {"series": "Selective deposition: each precursor on a layer of SiMe₂(NMe₂)₂ [bis(dimethylamino)dimethylsilane] on bare Ru(0001)", "what_changes": "the precursor"}, {"series": "Selective deposition: HfI₄ [hafnium tetraiodide] on a layer of each inhibitor on bare Ru(0001)", "what_changes": "the inhibitor"}], "method": {"slab": "The slab was cut from the bulk crystal, with 4 atomic layers. The lowest 2 are held at the bulk's places. Its pattern was then repeated in a wider cell. Learned potentials proposed the layer's packing. For this record DFT relaxed all but the 50 held atoms of the slab's 178 (Ru₁₀₀Si₃C₁₈H₅₁N₆), in a periodic cell of 13.49 by 13.49 Å at 120° (1.57 nm²) that is 30 Å high. Those atoms and that height are the full layer's.", "dft": "Plane-wave PAW DFT, with a cutoff of 510 eV (around which the plane waves fade out), a 2×2 mesh of k-points shifted from Γ by 0.5 and 0.5 of a step, Gaussian smearing of 0.2 eV and a dipole correction. Each gas is one molecule in a box, at the same cutoff. Structures were converged on r²SCAN+rVV10's own forces, to 0.05 eV/Å, or at worst 0.1, unless a doubt says otherwise, by our optimiser, in which a learned potential only chooses the next point. Each energy is then a single point with a search for lower electronic states, magnetic ones included. The values in optB88-vdW and rev-vdW-DF2 are such single points on r²SCAN+rVV10's structures, and not those methods' own minima or saddles.", "search": "The structures were proposed by the potential PET-MAD (PET-MAD-S 1.6, learned from r²SCAN without spin), with D3(BJ) added. For binding, the whole precursor was dropped on the layer from up to 32 starts, and the lowest were briefly annealed with the layer. A reaction's own start counts as bound too, unless the potential's way in to it has a hump that would hinder it. A lower start behind such a hump is noted, or listed as a reaction if it binds by over 1.8 eV. Each search's energies count from the lowest, in DFT, of a few forms of the layer alone, among them any lower one that it had itself made. These reactions were searched, unless a note says otherwise: the sort that is fastest on the clean face and up to two others, at the roomiest places that the layer leaves, and the likeliest of a few sorts of attack on the inhibitor. For each, the precursor was lowered into the layer from up to 32 starts, held with its bonds half made, and annealed. The lowest structures were climbed to saddles, or scanned along those bonds. Where the top was low, the precursor was also drawn back out by stages, to look for a higher point on its way in. DFT then converged the best path's top and its products, but didn't follow the path between them. A saddle has a negative curvature in DFT along the reacting bonds, and may have soft unstable motions besides. Where none was reached, the top is a structure that springs held, without the springs' energy, which can lie above or below the true saddle. Where the way in has a top too, the values are for the one whose free energy at 500 K is estimated to be higher, and each rate takes whichever is higher by its own method and temperature. Where DFT's top came out low enough for the way in to matter, that way was searched again, and its hump is given if DFT has it over 0.1 eV above the top. A second learned potential also annealed some of the best structures, and its structure is used where DFT found that clearly lower. A lower pose or path, or another reaction altogether, may exist.", "states": "All of these are r²SCAN+rVV10's, unless a key names another method. An atom's number is its place in the cell, and a bonded neighbour is any atom within about 1.3 times the sum of the covalent radii, which at a saddle can be a mere contact. Energies count from the surface before the step, with any arriving gas far away. The dipole is the whole cell's, and is positive where its positive end is on top. The room above a site is the mean distance to the inhibitors' nearest heavy atom from points 1.5, 3 and 4.5 Å above it, each counted up to 6 Å. Positions are those of the precursor and the atoms that hold it, with the vacuum along +z.", "rates": "Rates are by transition-state theory, from each named method's energies on r²SCAN+rVV10's structures, with a value for each temperature. The spread is the range of the methods' logarithms. rev-vdW-DF2 and optB88-vdW are close kin, so their agreement shows little. Gases are ideal, with their translation, rigid rotation, symmetry number and spin. Vibrations from the clean face are r²SCAN+rVV10's harmonic ones for the same sort of state without the inhibitor, so they leave out any entropy that crowding takes. Estimated vibrations come from a rule of ours, which turns a gas's rigid motions into soft vibrations and is fitted to calculated ones, so their prefactors are only typical ones. On 919 calculated states, most of them outside that fit, it misses the free energy's thermal part by 12% on average (about 13-fold in a rate at 280 °C), and by far more with bulky ligands, so it's shifted to match a like calculated state where there is one. Every site is taken to cover 0.2 nm², to match the calculated one, to ignore its neighbours and to trap each molecule that strikes it while it's empty. Desorption follows from that by detailed balance. “At once” marks a constant over kT/h, about 10¹³ s⁻¹, where this theory fails and no spread is given. A reaction's rate is how fast an unreacted site is converted for good, if that were its only reaction. A product can fall back until its by-product leaves, or until a further step uses it up, which is assumed to take a second. Only the time that a site spends unreacted is counted, so a rate can exceed that step's. A reaction with no barrier, whose product lies below the bound molecule, is taken straight from the gas, with no wait as that molecule, so its rate is an upper limit. The rate includes the wait for a molecule, so it can't exceed the collisions, and methods that all reach that limit may still differ on the barrier. Tunnelling, other conformers and a weakly bound molecule's free gliding are left out, so the spread isn't the whole error. These are single steps on an ideal face, and not rates of growth."}, "known_errors": ["This method's transition states missed our check against measurements: r²SCAN+rVV10 put 18 of 19, mostly of small molecules on silicon and metals, lower against the gas than experiments do, and was off by 0.38 eV on average (76% of their mean size, or 3.7 decades in a rate at 250 °C), and rev-vdW-DF2 by 0.30 eV (59%). A second check judged r²SCAN+rVV10's mean errors by pass marks that we fixed beforehand. Its measurements are mostly of small molecules, and its desorptions mostly of weakly bound ones, near 200 K. The 55 free-energy barriers to desorption from metals were 22% off, mostly too high, which passes, but is no better than guessing one value for all (rev-vdW-DF2 was 30% off, mostly too low, and misses). Without Au and Ag r²SCAN+rVV10's error is 32%, which would miss. The 31 on bare oxides and graphite were 18% off, which passes (rev-vdW-DF2 was 29% off, and misses). The 20 prefactors of desorption were 1.5 decades off, mostly too high, which only just passes, but is no better than guessing one value for all. The 16 free-energy barriers to a first reaction on metals were 26% off, mostly too low, which misses (rev-vdW-DF2 was 26% off, mostly too low, and misses). The 14 free-energy barriers to a layer's decomposition on metals were 51% off, mostly too high, which misses, and is no better than guessing one value for all (rev-vdW-DF2 was 50% off, and misses). The worst was four times too high, in a perfect layer that left its fragments no free site, and 3 more layers gave no value. The 10 chances that a precursor reacts at a collision were 4.2 decades off, too high in 8, which misses, and is no better than guessing one value for all (rev-vdW-DF2 was 4.0 decades off, too high in 8, and misses). About half of those references are our estimates from the dose that saturates a face, whereas the calculation is for its best site. The 12 chances that H₂ or CH₄ reacts at a collision with a metal were 1.6 decades off, too high in 12, which passes (rev-vdW-DF2 was 1.0 decades off, too high in 10, and passes). The 43 full layers' densities were 27% off, which misses. On metals the outcome was right for 42 of 43 molecules that react on heating, and 18 of 27 that leave whole, which misses. Another 5 of its slowest cases hadn't ended. No rate was checked for a precursor of Mo, Ru or Hf, on a native oxide, or for any precursor on a layer.", "The layer is one packing in a small periodic cell, on an ideal slab, and a missing molecule repeats in every cell. A real layer has a range of gaps, and boundaries and dirt, and can spread aside to make room. A co-reactant can also change it, as by hydrolysing a silane's remaining ligands. So these numbers don't say whether a real film grows. No barrier in a layer has been checked against a measurement.", "Forty cases on layers were searched again, from another seed and with twice the effort. In r²SCAN+rVV10, 76 bound states moved by 0.06 eV on average (5% of the binding), and three were lower by 0.2 to 0.9 eV. 126 reactions' tops moved by 0.15 eV (13% of their mean distance from the gas's level): 12 were lower by 0.2 to 1.3 eV, and 14 higher by 0.2 to 1.0. So the fastest rate at 250 °C moved over a hundredfold on 17 of 75 faces. Both searches share their potentials and their rules for sites, and can miss the same path.", "Outside the rates, energies are electronic ones, extrapolated to no smearing, with no zero-point, thermal or entropy terms and no spin–orbit coupling. They hold for this slab and coverage, and the slab's size wasn't varied for this case.", "These are calculated steps on ideal slabs, and no forecast of whether or where a film grows, even where the methods agree. A rule that we built on such steps called 22 of 50 published cases of selective deposition rightly (44%), where always saying “no selectivity” gets 25."], "on_the_full_layer": {"the_layer_alone": {"room_above_the_roomiest_site_Å": 2.3, "work_function_eV": 2.97, "dipole_e_Å": 1.9}, "binding": {"value": {"quantity": "adsorption energy of the whole precursor, which is negative where it binds", "eV": {"r²SCAN+rVV10": -0.5, "optB88-vdW": -0.62, "rev-vdW-DF2": -0.44}, "agreement": "The slab's 3 methods with dispersion agree on the sign, and span 0.18 eV, or 36% of r²SCAN+rVV10's value."}, "held_by": "no bond or hydrogen bond, going by distances", "shortest_distances_Å": {"its I to an inhibitor's H": 3.11}, "height_of_its_Hf_above_the_undisturbed_layer's_highest_heavy_atom_Å": 2.5, "bader_charge_of_the_bound_molecule_e": -0.09, "notes_on_the_results": {"doubts": ["The whole precursor binds more strongly once it has entered between the inhibitors, which is listed as a reaction."]}}, "reactions": [{"sort": "scission of its Hf–I bond", "equation": "HfI₄ → HfI₃* + I*", "outcome": "Its products didn't keep their bonds as DFT relaxed them."}, {"sort": "an attack at the N that anchors the inhibitor, with a ligand going to the face's Ru", "equation": "[C₆H₁₇N₂Si]* + HfI₄ → I* + [C₆H₁₇N₂Si]HfI₃*", "outcome": "DFT converged a saddle. On the way in between the inhibitors, the potential found no hump that lay above both its own top of the reaction and a level 1.1 eV under the gas.", "doubts": ["Some of these results are doubtful; see the notes after them."], "values": [{"quantity": "energy of the saddle, from the layer and the gas apart", "eV": {"r²SCAN+rVV10": 0.01, "optB88-vdW": -0.06, "rev-vdW-DF2": 0.15}, "agreement": "The slab's 3 methods with dispersion disagree on the sign, and span 0.21 eV."}, {"quantity": "barrier, from the bound precursor to the saddle", "eV": {"r²SCAN+rVV10": 0.51, "optB88-vdW": 0.57, "rev-vdW-DF2": 0.59}, "agreement": "The slab's 3 methods with dispersion span 0.08 eV, or 16% of r²SCAN+rVV10's value."}, {"quantity": "reaction energy with all the products on the surface, from the layer and the gas apart", "eV": {"r²SCAN+rVV10": -1.32, "optB88-vdW": -1.22, "rev-vdW-DF2": -1.1}, "agreement": "The slab's 3 methods with dispersion agree on the sign, and span 0.22 eV, or 17% of r²SCAN+rVV10's value."}], "states": [{"state": "the reaction's top", "energy_eV": 0.01, "lengths_Å": {"Hf179–N119": 3.41, "Hf179–I180": 2.66, "I180–Ru91": 4.26}, "height_of_its_Hf_above_the_undisturbed_layer's_highest_heavy_atom_Å": 0.6, "bonded_neighbours_Å": {"Ru91": "9 Ru at 2.54 to 2.72", "N119": "C120 1.45, C118 1.45, Si101 1.79", "Hf179": "I180 2.66, I182 2.68, I181 2.68, I183 2.70", "I180": "Hf179 2.66"}, "bader_charges_e": {"Ru91": -0.07, "N119": -1.47, "Hf179": 1.99, "I180": -0.47}, "work_function_eV": 3.56, "dipole_e_Å": 1.38}, {"state": "the products on the surface", "energy_eV": -1.32, "lengths_Å": {"Hf179–N119": 2.23, "Hf179–I180": 4.95, "I180–Ru91": 2.75}, "height_of_its_Hf_above_the_undisturbed_layer's_highest_heavy_atom_Å": 0.3, "bonded_neighbours_Å": {"Ru91": "9 Ru at 2.58 to 2.73, I180 2.75", "N119": "C120 1.48, C118 1.48, Si101 1.81, Hf179 2.23", "Hf179": "N119 2.23, N110 2.39, I183 2.70, I181 2.72, I182 2.75, C118 2.72", "I180": "Ru86 2.69, Ru91 2.75, Ru95 2.78"}, "bader_charges_e": {"Ru91": -0.03, "N119": -1.51, "Hf179": 2.1, "I180": -0.29}, "work_function_eV": 3.43, "dipole_e_Å": 1.49}], "notes_on_the_results": {"doubts": ["Its saddle wasn't followed down to the reactants and the products."]}}, {"sort": "the whole precursor's entry between the inhibitors, to bind there", "equation": "HfI₄ → HfI₄*, between the inhibitors"}], "rates": {"celsius": [150, 250, 350], "gas_pressure_Pa": 10, "log10_collisions_with_a_site_per_second": [4.0, 3.9, 3.9], "the_whole_molecule": {"vibrations": "estimated", "entropy_of_adsorption_J_per_mol_K_at_250_C_and_1_bar": -193, "desorption": {"log10_rate_constant_per_second": {"r²SCAN+rVV10": ["at once", "at once", "at once"], "rev-vdW-DF2": ["at once", "at once", "at once"], "optB88-vdW": [11.7, 12.9, "at once"]}}, "log10_share_of_sites_taken_if_it_did_not_react": {"r²SCAN+rVV10": [-9.1, -10.1, -10.7], "rev-vdW-DF2": [-9.9, -10.7, -11.3], "optB88-vdW": [-7.7, -8.9, -9.7], "spread": [2.2, 1.8, 1.6]}}, "reactions": [{"equation": "[C₆H₁₇N₂Si]* + HfI₄ → I* + [C₆H₁₇N₂Si]HfI₃*, where the inhibitor's group is in square brackets", "note": "By r²SCAN+rVV10 at 350 °C its product mostly falls back, so its rate rests on the assumed further step, and would be higher if that is quicker.", "vibrations": "estimated", "over_its_transition_state_from_the_bound_molecule": {"log10_prefactor_per_second_at_250_C": 12.4, "log10_rate_constant_per_second": {"r²SCAN+rVV10": [6.4, 7.5, 8.3], "rev-vdW-DF2": [5.4, 6.7, 7.7], "optB88-vdW": [5.7, 7.0, 7.8], "spread": [1.0, 0.8, 0.6]}}, "log10_rate_per_site_per_second_if_it_were_the_only_reaction": {"r²SCAN+rVV10": [-2.8, -2.8, -4.4], "rev-vdW-DF2": [-4.5, -4.7, -6.2], "optB88-vdW": [-2.0, -3.5, -5.3], "spread": [2.5, 1.9, 1.8]}}, {"equation": "HfI₄ → HfI₄*, between the inhibitors"}]}}, "on_the_layer_with_one_molecule_missing": {"the_layer_alone": {"room_above_the_roomiest_site_Å": 4.1, "work_function_eV": 3.05, "dipole_e_Å": 1.83}, "binding": {"value": {"quantity": "adsorption energy of the whole precursor, which is negative where it binds", "eV": {"r²SCAN+rVV10": -4.43, "optB88-vdW": -3.64, "rev-vdW-DF2": -3.76}, "agreement": "The slab's 3 methods with dispersion agree on the sign, and span 0.79 eV, or 18% of r²SCAN+rVV10's value."}, "held_by": "bonding of its Hf to the face's Ru and bonding of its I to the face's Ru", "shortest_distances_Å": {"its I to the face's Ru": 2.71, "its Hf to the face's Ru": 2.43}, "height_of_its_Hf_above_the_undisturbed_layer's_highest_heavy_atom_Å": -2.5, "bader_charge_of_the_bound_molecule_e": -0.17}, "reactions": [{"sort": "scission of its Hf–I bond", "equation": "HfI₄ → HfI₃* + I*", "outcome": "DFT relaxed its product. The learned potential's path was highest only beyond that.", "values": [{"quantity": "reaction energy with all the products on the surface, from the layer and the gas apart", "eV": {"r²SCAN+rVV10": -4.62, "optB88-vdW": -3.79, "rev-vdW-DF2": -3.93}, "agreement": "The slab's 3 methods with dispersion agree on the sign, and span 0.83 eV, or 18% of r²SCAN+rVV10's value."}], "states": [{"state": "the products on the surface", "energy_eV": -4.62, "lengths_Å": {"Hf153–I154": 3.23, "I154–Ru94": 2.66}, "height_of_its_Hf_above_the_undisturbed_layer's_highest_heavy_atom_Å": -2.6, "bonded_neighbours_Å": {"Ru94": "9 Ru at 2.58 to 2.75, I154 2.66, Hf153 2.84", "Hf153": "Ru95 2.46, Ru99 2.76, Ru94 2.84, I157 2.83, I156 2.90, I155 3.02, I154 3.23", "I154": "Ru94 2.66, Ru93 2.78, Ru89 3.05, Hf153 3.23"}, "bader_charges_e": {"Ru94": -0.16, "Hf153": 1.71, "I154": -0.32}, "work_function_eV": 3.55, "dipole_e_Å": 1.36}], "notes_on_the_results": {"doubts": ["No top was located before its product, and none is given. A constrained structure beyond that product stands in for one in its rates, which would be about the same without it."]}}, {"sort": "the reaction of a pose as DFT relaxed it", "equation": "HfI₄ → its products* (Hf–I parted)", "outcome": "A pose that the learned potential had reached from the gas, with springs keeping the precursor whole, reacted as DFT relaxed it. No barrier before that pose was searched for.", "values": [{"quantity": "reaction energy with all the products on the surface, from the layer and the gas apart", "eV": {"r²SCAN+rVV10": -4.61, "optB88-vdW": -3.79, "rev-vdW-DF2": -3.93}, "agreement": "The slab's 3 methods with dispersion agree on the sign, and span 0.82 eV, or 18% of r²SCAN+rVV10's value."}], "states": [{"state": "the products on the surface", "energy_eV": -4.61, "height_of_its_Hf_above_the_undisturbed_layer's_highest_heavy_atom_Å": -2.6, "bonded_neighbours_Å": {"Hf153": "Ru95 2.46, Ru99 2.76, Ru94 2.84, I157 2.83, I154 2.90, I156 3.03, I155 3.22"}, "bader_charges_e": {"Hf153": 1.71}, "work_function_eV": 3.55, "dipole_e_Å": 1.36}], "positions_Å": {"the products on the surface": "Ru78 0.00 12.44 12.28; Ru89 1.33 5.46 12.30; Ru93 2.70 7.82 12.31; Ru94 -0.01 7.75 12.34; Ru95 -2.77 7.72 12.31; Ru98 1.36 10.14 12.29; Ru99 -1.35 10.16 12.34; Ru100 -4.05 10.12 12.40; Hf153 -1.79 8.44 14.44; I154 -3.97 10.20 15.19; I155 1.26 7.41 14.67; I156 0.04 10.85 14.64; I157 -2.12 6.87 16.77"}}], "not_searched": ["No further reaction was searched, since in the learned potential the precursor reacts freely with the face itself."], "note_on_the_rates": "The bound precursor hardly leaves at these temperatures, so its metal is taken up however slowly it then reacts.", "rates": {"celsius": [150, 250, 350], "gas_pressure_Pa": 10, "log10_collisions_with_a_site_per_second": [4.0, 3.9, 3.9], "the_whole_molecule": {"vibrations": "estimated", "entropy_of_adsorption_J_per_mol_K_at_250_C_and_1_bar": -206, "desorption": {"log10_prefactor_per_second_at_250_C": 18.5, "arrhenius_activation_energy_eV_at_250_C": {"r²SCAN+rVV10": 4.36, "rev-vdW-DF2": 3.7, "optB88-vdW": 3.57}, "log10_rate_constant_per_second": {"r²SCAN+rVV10": [-33.5, -23.5, -16.8], "rev-vdW-DF2": [-25.5, -17.1, -11.4], "optB88-vdW": [-24.0, -15.9, -10.4], "spread": [9.5, 7.6, 6.4]}}, "log10_share_of_sites_taken_if_it_did_not_react": {"r²SCAN+rVV10": [0.0, 0.0, 0.0], "rev-vdW-DF2": [0.0, 0.0, 0.0], "optB88-vdW": [0.0, 0.0, 0.0], "spread": [0.0, 0.0, 0.0]}}, "reactions": [{"equation": "HfI₄ → HfI₃* + I*", "note": "A constrained structure stands in for its transition state, so its rate is rough. By r²SCAN+rVV10 at 150 °C its product mostly falls back, so its rate rests on the assumed further step, and would be higher if that is quicker, as when its parts move apart on the metal or one of them desorbs.", "vibrations": "from the clean face and estimated", "log10_rate_per_site_per_second_if_it_were_the_only_reaction": {"r²SCAN+rVV10": [2.3, 2.0, 1.8], "rev-vdW-DF2": [2.1, 1.8, 1.6], "optB88-vdW": [1.9, 1.7, 1.5], "spread": [0.4, 0.3, 0.3]}}, {"equation": "HfI₄ → its products* (Hf–I parted)", "note": "No barrier was found on the path to its product, so its rate is an upper limit.", "vibrations": "estimated", "log10_chance_that_a_colliding_molecule_reacts_before_it_leaves": {"r²SCAN+rVV10": [0.0, 0.0, 0.0], "rev-vdW-DF2": [0.0, 0.0, 0.0], "optB88-vdW": [0.0, 0.0, 0.0], "spread": [0.0, 0.0, 0.0]}, "log10_rate_per_site_per_second_if_it_were_the_only_reaction": {"r²SCAN+rVV10": [4.0, 3.9, 3.9], "rev-vdW-DF2": [4.0, 3.9, 3.9], "optB88-vdW": [4.0, 3.9, 3.9], "spread": [0.0, 0.0, 0.0]}}]}}, "run_times": ["annealing of the layer with the learned potential PET-MAD and D3(BJ), 2 runs (152 to 178 atoms): 376 to 826 s each on 16 vCPUs (AMD EPYC).", "search for the precursor's poses on the layer with the learned potential PET-MAD and D3(BJ), 2 runs (157 to 183 atoms): 772 to 1,002 s each on 16 vCPUs (AMD EPYC).", "search for the precursor's reaction in the layer with the learned potential PET-MAD and D3(BJ), 3 runs (157 to 183 atoms): 2,966 to 5,154 s each on 16 vCPUs (AMD EPYC, Intel Xeon).", "r²SCAN+rVV10 relaxation of a molecule in the DFT code, with the learned potential PET-MAD choosing the steps (5 atoms): 16 s on 8 vCPUs (AMD EPYC).", "r²SCAN+rVV10 single point of a molecule in the DFT code, with a search for lower electronic states (5 atoms): 25 s on 8 vCPUs (AMD EPYC).", "r²SCAN+rVV10 relaxation, with the learned potential PET-MAD choosing the steps, 18 runs (152 to 183 atoms): 105 to 2,540 s each on 16 vCPUs (AMD EPYC, Intel Xeon).", "anneals by molecular dynamics, and relaxations with a learned potential, and not DFT, 7 runs (157 to 183 atoms): 75 to 233 s each on one shared H100.", "r²SCAN+rVV10 single point, with a search for lower electronic states, 13 runs (152 to 183 atoms): 1,416 to 3,820 s each on 16 vCPUs (AMD EPYC, Intel Xeon).", "r²SCAN+rVV10 held relaxation, with the learned potential PET-MAD choosing the steps, 2 runs (157 to 183 atoms): 198 to 442 s each on 16 vCPUs (AMD EPYC, Intel Xeon).", "r²SCAN+rVV10 search for a saddle in the DFT code, with the learned potential PET-MAD choosing the steps, 4 runs (183 atoms): 1,420 to 3,039 s each on 16 vCPUs (Intel Xeon).", "rev-vdW-DF2 single point, with a search for lower electronic states, 13 runs (152 to 183 atoms): 549 to 3,411 s each on 16 vCPUs (AMD EPYC, Intel Xeon).", "optB88-vdW single point, with a search for lower electronic states, 13 runs (152 to 183 atoms): 829 to 3,507 s each on 16 vCPUs (AMD EPYC, Intel Xeon).", "rev-vdW-DF2 single point of a molecule in the DFT code, with a search for lower electronic states (5 atoms): 19 s on 8 vCPUs (AMD EPYC).", "optB88-vdW single point of a molecule in the DFT code, with a search for lower electronic states (5 atoms): 19 s on 8 vCPUs (AMD EPYC).", "search for the precursor's way in between the inhibitors with the learned potential PET-MAD and D3(BJ) (183 atoms): 594 s on 16 vCPUs (Intel Xeon)."]}